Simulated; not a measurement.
{"formula": "Sc4Sn3", "space_group": "I-43d", "property": "band gap", "method": {"name": "HSE06, without phonons or spin–orbit coupling, but for the values that name the coupling", "program": "dft", "known_error": "In our tests HSE06 closed several narrow gaps, of up to 0.3 eV, and an optical one of 0.75 eV. A zero can also be false where the real crystal has a lower symmetry."}, "caution": "The crystal's structure or ground state is in some doubt; see the notes after the results.", "values": {"band_gap_eV": 0.0, "band_gap_with_spin_orbit_eV": 0.0}, "structure": {"cell": {"a": 8.749}, "sites": [["Sc", "16c", 0.0735, 0.0735, 0.0735], ["Sn", "12a", 0.375, 0, 0.25]], "relaxed_in": "r²SCAN", "starting_structure": "a calculated one from the Alexandria database"}, "ground_state": {"method": "r²SCAN", "program": "dft", "energy_above_hull_meV_per_atom": 13, "band_gap_eV": 0.0, "band_gap_with_spin_orbit_eV": 0.0, "magnetic_order": "none"}, "notes_on_the_results": {"notes": ["The valence and conduction bands overlap, by at least 0.15 eV.", "When HSE06 is made self-consistent with spin–orbit coupling, any gap is still under 0.05 eV.", "The remaining notes are on the crystal's structure and ground state.", "The ground state's bands, in r²SCAN, touch or overlap only slightly, and that functional can close a real gap."]}, "run_times": {"this_property": ["HSE06 single point with band energies (14 atoms, 4×4×4 k-mesh, bands at 3 k-points): 60 s on 16 vCPUs (AMD EPYC).", "HSE06+SOC single point with band energies (14 atoms, 4×4×4 k-mesh, bands at 2 k-points): 6.9 min on 32 vCPUs (AMD EPYC).", "Together these used 3.9 vCPU-hours."]}}